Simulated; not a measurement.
{"formula": "Sr8AsP5", "space_group": "I-4", "property": "electric field gradients and quadrupole couplings", "method": {"name": "r²SCAN+rVV10", "program": "dft", "known_error": "In our tests on 74 crystals, 83 quadrupole couplings of various elements lay typically 10% from the measured ones, and within 25% four times in five, though small ones can be far off."}, "notes": ["The gradients are for atoms at rest. Vzz is the tensor's principal value of largest size. A coupling is the size of eQVzz/h, for the isotope's tabulated quadrupole moment Q (Stone, IAEA, INDC(NDS)-0833, 2021). A site's number counts its element's sites in the structure's order."], "structure": {"cell": {"a": 9.256, "c": 9.233}, "sites": [["Sr", "8g", 0.0693, 0.1821, 0.3073], ["Sr", "8g", 0.0709, 0.3233, 0.944], ["As", "2a", 0, 0, 0], ["P", "2c", 0, 0.5, 0.25], ["P", "8g", 0.1256, 0.2505, 0.6257]], "relaxed_in": "r²SCAN+rVV10", "starting_structure": "a calculated one from the Alexandria database"}, "values": {"sites": {"Sr1": {"Vzz_1e21_V_per_m2": -2.55, "asymmetry": 0.06, "isotope": "87Sr", "quadrupole_coupling_size_MHz": 18.8, "highest_NQR_line_MHz": 3.14}, "Sr2": {"Vzz_1e21_V_per_m2": -2.91, "asymmetry": 0.32, "isotope": "87Sr", "quadrupole_coupling_size_MHz": 21.4, "highest_NQR_line_MHz": 3.54}, "As": {"Vzz_1e21_V_per_m2": 3.26, "asymmetry": 0.0, "Vzz_axis": "along c", "isotope": "75As", "quadrupole_coupling_size_MHz": 24.5, "highest_NQR_line_MHz": 12.3}, "P1": {"Vzz_1e21_V_per_m2": 1.73, "asymmetry": 0.0}, "P2": {"Vzz_1e21_V_per_m2": 1.78, "asymmetry": 0.35}}}, "ground_state": {"method": "r²SCAN+rVV10", "program": "dft", "energy_above_hull_meV_per_atom": 57, "magnetic_order": "none"}, "notes_on_the_results": {"notes": ["By Löwdin's projections, As's p orbital along the axis of Vzz holds 1.29 electrons, and the two across it 1.31 each on average. These counts move charge from anions to cations, so they compare only between sites with like neighbours, and to about 0.03 electron. In our tests an imbalance of under 0.2 electron followed the gradient poorly.", "At Sr1, Sr2, P1 and P2, a coarser mesh of k-points may change the gradient by up to a quarter, or by 0.04 × 10²¹ V/m² where it is small.", "The remaining notes are on the crystal's structure and ground state.", "The ground state's Fermi level lies about 0.5 eV below a gap of about 2.0 eV, with 2 holes between them for every 14 atoms."]}, "run_times": {"this_property": ["r²SCAN+rVV10 single point with electric field gradients, 2 runs (14 atoms): 15 s (6×6×6 k-mesh) and 23 s (500 k-points) on 16 vCPUs (AMD EPYC).", "r²SCAN+rVV10 single point (14 atoms, 6×6×6 k-mesh): 21 s on 16 vCPUs (AMD EPYC).", "Together these used 16 vCPU-minutes."]}}